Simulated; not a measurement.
{"step": "Al(CH3CH(CH2)CH3)(dmap)* → Al(dmap)* + CH3CH(CH2)CH3*", "abbreviations": {"CH3CH(CH2)CH3": "isobutyl, C4H9", "dmap": "1-dimethylamino-2-propoxide, C5H12NO"}, "face": "Ni₂Al₃(10-11)", "about": "Part of a network of reactions for the thermal atomic layer deposition of Ni2Al3 on itself. The slab was cut from the crystal at rev-vdW-DF2's lattice (a = 4.023, c = 4.895 Å), and is 8.5 Å thick, with its lowest 56% of atoms held and Al outermost. In rev-vdW-DF2 it had the lowest surface energy of 27 endings of 9 low-index faces that aren't polar, each in its smallest cell, at chemical potentials midway between those of the film's equilibria with its two neighbouring solids. In rev-vdW-DF2's tests of this slab with Cl, CO and an adatom, a finer k-mesh than the energies' moved an energy of adsorption by up to 0.01 eV (0.9%), a wider cell (where the site was the same) by 0.01 eV (0.9%), and more held layers by 0.04 eV (2.9%), where the percentages are of those energies' mean size.", "method": "Plane-wave PAW DFT in our DFT code. rev-vdW-DF2 made the structures and vibrations, from starts that learned potentials proposed, and r²SCAN+rVV10, optB88-vdW and RPBE are single points on those structures. optB88-vdW is close kin to rev-vdW-DF2, so their agreement shows little, and RPBE has no dispersion, so it binds large fragments too weakly. A star marks what is adsorbed. Each fragment is alone in its cell on a clean face, where a film that grows is crowded and rough. Energies are electronic, with no zero-point energy unless they say so. The slab is Al96Ni48, with its lowest 80 atoms held, in a cell of 1.93 nm² by 27.5 Å, with a dipole correction. Its k-mesh is 2×2 shifted for structures and 3×3 for energies, which are extrapolated from a Gaussian smearing of 0.2 eV. Each energy had a search for lower electronic states. rev-vdW-DF2's also tested for a magnet, and the other methods have spin only where it found one. Wavenumbers are with the slab held still, so by the reduced mass the stretch of a bond to one of its atoms is too low, by up to about half where that atom is much the lighter. Reactants and products are each at their lowest found, and apart, from runs that aren't among those timed here. Atoms count as bonded within 1.22 times the sum of their covalent radii plus 0.1 Å, and hollows of different stacking aren't told apart.", "search": "The learned potential PET-MAD began 18 scans and 40 guesses with the bonds half made, and refined the lowest, which it also tried at 24 other places. Another learned potential climbed from 32 copies of the lowest tops. DFT tried 3 of the lowest paths, and a lower one may exist. Moves between sites and conformers are taken to be faster than the step. One calculator jumped between all these structures, which is the likely cause of any warning on its trajectory's energy.", "known_errors": ["Against 15 barriers of small molecules on Ru, Rh, Ir and NiAl, derived from measurements (three are those of functionals that match molecular beams, one of them RPBE), the mean absolute error was 0.41 eV (46% of the mean size) in rev-vdW-DF2, 0.50 (55%) in r²SCAN+rVV10, 0.35 (39%) in optB88-vdW and 0.16 (18%) in RPBE. On average rev-vdW-DF2 put the 7 from the gas 0.56 eV (77%) too low, the 5 splittings on the surface 0.29 eV (31%) too low and the 3 recombinations 0.28 eV (22%) too high. In rev-vdW-DF2, 29 differences between them of over 0.2 eV (0.87 on average) were 58% off, and 86% had the right sign. So rev-vdW-DF2 missed our pass mark (0.2 eV and 25%, with differences under 50% off and 85% right in sign). RPBE met it. Trends between faces are barely tested. No measured case had a halogen, a precursor or a large ligand, or was on Mo or a silicide.", "In all 26 whole reactions that were checked against tabulated enthalpies (of metal halides, carbonyls and RuO₄), all four methods put the way from the gaseous precursor to the film too far uphill, by a mean 1.6 to 1.9 eV a molecule (47% to 57% of the mean size). Their spread doesn't show this error, and how it's shared among the steps is unknown.", "A random 162 steps were searched again on PET-MAD alone, about three times as hard and from another seed. In rev-vdW-DF2 its top was over 0.1 eV lower (about 14% of a typical barrier) in 24, and that much higher in 11. Only 10 of the lower ones were converged saddles that lead to the products, and those were at most 0.5 eV lower.", "As a test of the program alone, VASP made r²SCAN+rVV10 single points on the same structures for 1099 steps of smaller fragments without spin. Its barriers differed from our DFT code's by a mean 0.004 eV (0.6% of their mean size), and by at most 0.03."], "outcome": "The top is a saddle that was converged on DFT's forces, with a negative curvature along its mode. DFT relaxations from its two sides gave the structures before and after it. Those could stop at 0.05 eV/Å, so either may be a shelf and no true minimum.", "top_above_the_reactants_eV": {"r²SCAN+rVV10": 1.01, "optB88-vdW": 1.11, "RPBE": 1.23}, "reaction_energy_eV": {"rev-vdW-DF2": -0.03, "r²SCAN+rVV10": -0.01, "optB88-vdW": 0.02, "RPBE": -0.13, "range": "0.15 eV, of values near zero (0.05 eV without RPBE)", "signs": "too near zero to tell"}, "rates": {"about": "By transition-state theory, at kT/h over the highest in free energy of the top and the two sides, with no tunnelling, diffusion or count of equivalent paths. Where two fragments meet, a constant is per site, and is to be multiplied by both coverages. The adsorbate's atoms vibrate harmonically on a rigid slab, with imaginary modes and those under 50 cm⁻¹ raised to that, which understates the entropy of what is loosely bound.", "°C": [200, 300, 400], "forward": {"rev-vdW-DF2_zero_point_change_to_the_top_eV": -0.03, "rev-vdW-DF2_prefactor_over_the_top_at_300_°C_per_s": "3.5e+12", "log10_rate_constant_per_s": {"rev-vdW-DF2": [1.9, 3.8, 5.1], "r²SCAN+rVV10": [2.0, 3.9, 5.2], "optB88-vdW": [1.0, 3.0, 4.5], "RPBE": [-0.3, 2.0, 3.6], "range": [2.3, 1.9, 1.6], "range_without_RPBE": [1.0, 0.9, 0.7]}}, "backward": {"rev-vdW-DF2_zero_point_change_to_the_top_eV": 0.02, "rev-vdW-DF2_prefactor_over_the_top_at_300_°C_per_s": "1.4e+12", "log10_rate_constant_per_s": {"rev-vdW-DF2": [0.8, 2.8, 4.2], "r²SCAN+rVV10": [1.1, 3.0, 4.4], "optB88-vdW": [0.4, 2.5, 3.9], "RPBE": [-2.5, 0.1, 1.9], "range": [3.6, 2.9, 2.5], "range_without_RPBE": [0.7, 0.5, 0.5]}}}, "in_rev-vdW-DF2": {"apart": {"Al(CH3CH(CH2)CH3)(dmap)*": "Al to 2 Al; O to 1 Al", "Al(dmap)*": "Al to 3 Al; O to 1 Al", "CH3CH(CH2)CH3*": "C to 1 Al"}, "along_the_path": {"before": {"eV_against_the_top_on_the_structures_mesh": -0.62, "parting_Al1–C2_Å": 2.01, "bonded": "Al to 2 Al; O to 1 Al"}, "top": {"eV_against_the_top_on_the_structures_mesh": 0.0, "parting_Al1–C2_Å": 2.44, "bonded": "Al to 4 Al; C to 1 Al; O to 1 Al"}, "after": {"eV_against_the_top_on_the_structures_mesh": -0.4, "parting_Al1–C2_Å": 3.51, "bonded": "Al to 3 Al; C to 1 Al; O to 1 Al"}}, "at_the_top": {"bonds_to_the_slab_Å": {"Al1–Al(s)": [2.54, 2.74, 2.91, 3.04], "C2–Al(s)": [2.2], "O21–Al(s)": [1.93]}, "own_bonds_Å": {"Al1–C2": 2.44, "C2–C5": 1.54, "C5–C7": 1.53, "C5–C11": 1.53, "C15–C19": 1.52, "Al1–O21": 1.87, "C19–O21": 1.45, "C19–C22": 1.53, "Al1–N25": 2.19, "C22–N25": 1.48, "N25–C26": 1.48, "N25–C30": 1.49}, "bader_charge_e": -0.85, "bader_charges_e": {"Al1": 1.0, "C2": -0.76, "C5": 0.08, "C7": 0.01, "C11": 0.02, "C15": 0.01, "C19": 0.47, "O21": -1.44, "C22": 0.29, "N25": -1.11, "C26": 0.3, "C30": 0.27}, "work_function_eV": {"clean": 3.88, "with_it": 2.78}, "largest_move_of_a_slab_atom_Å": 0.22, "wavenumbers_cm-1": "132i 44 54 57 63 73 82 113 129 145 153 167 189 212 221 228 241 248 260 281 287 312 343 376 394 406 417 461 487 492 514 599 607 794 812 838 889 906 919 922 941 979 990 1004 1037 1045 1065 1075 1113 1143 1149 1157 1167 1196 1231 1254 1268 1295 1302 1324 1342 1348 1358 1359 1374 1386 1414 1421 1423 1424 1426 1431 1439 1442 1445 1446 1448 1456 2808 2874 2882 2904 2909 2911 2918 2926 2932 2964 2973 2974 2987 2988 2990 2990 3003 3006 3008 3027 3043", "structure_Å": "Al1 0.00 0.00 1.95; C2 1.76 1.66 2.29; H3 2.37 2.50 1.91; H4 2.49 0.87 2.50; C5 1.15 2.19 3.61; H6 0.49 1.42 4.05; C7 0.29 3.43 3.41; H8 -0.12 3.79 4.37; H9 0.89 4.25 2.97; H10 -0.55 3.23 2.73; C11 2.27 2.45 4.63; H12 2.87 1.55 4.81; H13 2.94 3.24 4.25; H14 1.86 2.79 5.59; C15 3.17 -1.99 3.53; H16 3.79 -2.40 2.72; H17 3.33 -2.59 4.43; H18 3.50 -0.95 3.73; C19 1.70 -2.02 3.14; H20 1.42 -3.06 2.89; O21 1.43 -1.20 1.98; C22 0.84 -1.48 4.28; H23 0.75 -2.23 5.09; H24 1.30 -0.58 4.70; N25 -0.50 -1.10 3.78; C26 -1.29 -0.36 4.79; H27 -0.71 0.48 5.19; H28 -2.20 0.02 4.32; H29 -1.56 -1.03 5.62; C30 -1.27 -2.30 3.38; H31 -0.75 -2.86 2.59; H32 -1.41 -2.96 4.26; H33 -2.26 -2.00 3.00; Al(s) -1.45 0.98 0.10; Al(s) 2.00 -1.41 0.15; Al(s) -1.15 -1.71 -0.10; Al(s) 1.24 1.65 0.15"}}, "notes": ["Whatever has over nine atoms other than H is in a wider cell than the rest. Each energy is taken against its own cell's clean slab."], "run_times": ["a search for a fragment's poses with the learned potential PET-MAD (177 atoms): 1,401 s on 16 vCPUs (AMD EPYC).", "a search for a step's saddles with the learned potential PET-MAD (177 atoms): 4,571 s on 16 vCPUs (AMD EPYC).", "rev-vdW-DF2 search for a saddle and its ends in our DFT code, with the learned potential PET-MAD choosing the steps, 2 runs (177 atoms): 486 to 2,987 s each on 16 vCPUs (AMD EPYC).", "rev-vdW-DF2 relaxation of a slab in our DFT code (144 atoms): 128 s on 16 vCPUs (Intel Xeon).", "rev-vdW-DF2 single point on a slab in our DFT code, with a search for lower electronic states, 2 runs (144 atoms): 99 to 707 s each on 16 vCPUs (AMD EPYC, Intel Xeon).", "r²SCAN+rVV10 single point on a slab in our DFT code, with a search for lower electronic states, 2 runs (144 to 177 atoms): 380 to 388 s each on 16 vCPUs (AMD EPYC, Intel Xeon).", "optB88-vdW single point on a slab in our DFT code, with a search for lower electronic states, 2 runs (144 to 177 atoms): 102 to 222 s each on 16 vCPUs (AMD EPYC, Intel Xeon).", "RPBE single point on a slab in our DFT code, with a search for lower electronic states, 2 runs (144 to 177 atoms): 76 to 112 s each on 16 vCPUs (AMD EPYC).", "searches for saddles and their ends with a learned potential, and not DFT (177 atoms): 34 s on one shared H100.", "a run of our DFT code that needed more memory (177 atoms): 470 s on 16 vCPUs (Intel Xeon).", "rev-vdW-DF2 single point on a slab in our DFT code, with a search for lower electronic states (177 atoms): 288 s on 32 vCPUs (AMD EPYC).", "rev-vdW-DF2 force constants of an adsorbate by finite differences in our DFT code, 6 runs (177 atoms): 1,284 to 5,458 s each on 16 vCPUs (AMD EPYC, Intel Xeon)."]}